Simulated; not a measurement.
{"formula": "RbNa2YCl6", "space_group": "R3", "property": "refractive index and optical absorption", "method": {"name": "r²SCAN+rVV10 by independent particles, moved to HSE06's gap, without excitons, local fields, phonons or spin–orbit coupling", "program": "dft", "known_error": "In our tests on 54 crystals with direct gaps over 1.2 eV, it missed the refractive index measured below the gap by 3% on average, while Abbe numbers were about a quarter too high, and absorption near the edge was often only half the measured."}, "notes": ["The onsets rest on HSE06's gap, which is too narrow in such halides, and leave out excitons, which lower a real edge and so take back part of that error. In our tests on five, that gap lay from 1.5 eV under the measured edge of absorption to 0.3 above it.", "Coordinates of k are in the reciprocal axes of the conventional cell.", "The remaining notes are on the crystal's structure and ground state.", "The gap of a halide in r²SCAN+rVV10 is typically 25 to 35% too narrow, by our tests."], "structure": {"cell": {"a": 7.098, "c": 19.275}, "sites": [["Rb", "3a", 0, 0, 0], ["Na", "3a", 0, 0, 0.2048], ["Na", "3a", 0, 0, 0.7224], ["Y", "3a", 0, 0, 0.5278], ["Cl", "9b", 0.0137, 0.3421, 0.1247], ["Cl", "9b", 0.0974, 0.7451, 0.284]], "relaxed_in": "r²SCAN+rVV10", "starting_structure": "a calculated one from the Alexandria database"}, "values": {"refractive_index_at_long_wavelengths": 1.62, "electronic_permittivity": 2.64, "refractive_index_at_589_nm": 1.65, "refractive_index_at_589_nm_by_polarisation": {"across c": 1.64, "along c": 1.65}, "birefringence_at_long_wavelengths": 0.0, "birefringence_at_589_nm": 0.001, "abbe_number": 45, "onset_of_direct_absorption_at_1_per_μm_eV": 6.75, "onset_above_band_gap_eV": 0.01, "onset_of_direct_absorption_at_10_per_μm_eV": 6.83, "direct_absorption_at_589_nm_per_μm": 0, "efficiency_of_an_ideal_solar_cell_0.5_μm_thick_by_direct_absorption_percent": 0.0}, "ground_state": {"method": "r²SCAN+rVV10", "program": "dft", "energy_above_hull_meV_per_atom": 36, "magnetic_order": "none"}, "notes_on_the_results": {"notes": ["Every transition is moved up by 0.95 eV, which makes the least direct gap 6.75 eV, as in HSE06. That is also its band gap, to within 0.02 eV.", "The transition across r²SCAN+rVV10's least direct gap, at a point near k = (0.38, −0.34, 0.22), is weak: its Kane energy 2|p|²/m is 0.08 eV, as a mean over polarisations (0.09 across c and 0.06 along c). The first transition at that point whose mean Kane energy is 1 eV or more lies 0.65 eV higher. But absorption is strong just above that gap, so the transition across the least direct gap doesn't describe the edge.", "The polarisations' onsets lie close together: their spread, from where one reaches 1 per μm to where all do, is 0.01 eV.", "Up to 14 eV, the mean ε₂, smoothed by 0.1 eV, has peaks of 3.3 at 7.4 eV, 3.2 at 8.9 eV, 3.7 at 10.0 eV and 2.9 at 12.9 eV."]}, "run_times": {"this_property": ["HSE06 single point with band energies (10 atoms, 25 k-points, bands at 6 k-points): 25 s on 16 vCPUs (Intel Xeon).", "r²SCAN+rVV10 single point with independent-particle optics (10 atoms, 4×4×4 k-mesh, 100 bands, k·p interpolation between the k-points): 55 s on 4 vCPUs (Intel Xeon).", "r²SCAN+rVV10 single point with independent-particle optics (10 atoms, 4×4×4 k-mesh, 1 k-point for the optics, 37 empty bands): 60 s on 4 vCPUs (Intel Xeon).", "Together these used 14 vCPU-minutes."]}}